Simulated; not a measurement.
{"material": "amorphous SiO₂/largely crystalline HfO₂ with an oxide layer of 75% Ge and 25% Be", "family": "dipole layers between amorphous silica and largely crystalline hafnia", "design": {"dopant": "Ge", "codopant": "Be", "share": 25}, "added_cations_1e14_per_cm2": {"Be": 1.81, "Ge": 5.44}, "method": "Learned potentials made this structure. NEP89 quenched the two films, and PET-MAD relaxed them, and then, with every mass set to 25 u, melted the middle of the stack at 5000 K, held it at 3200 K for 4.5 ps, cooled it to 1400 K in 9 ps and then to 100 K, and relaxed it. r²SCAN at 500 eV (PAW, Γ point, dipole correction) then relaxed it for up to 12 steps, towards 0.12 eV/Å. Atoms tagged 0 stayed where the potentials put them, and those tagged 2 moved as one body. The undoped stacks' and crystalline oxides' values were calculated beforehand in the DFT code, with the same PAW files. A threshold shift is the vacuum step of a blank, which is the same stack with a layer of HfO₂, less this stack's.", "check_against_measurements": "This method missed its check: for six elements, differences between mean shifts were 0.32 V off, where 0.25 was allowed and predicting no change gives 0.44. That supports a large change's direction, and not its size. The other quantities are unchecked. No measured shift was compared for Be. No measured shift was compared for Ge.", "limits": "There is no silicon channel, gate metal or fixed charge, and the layer was put at the interface by hand. The potentials have no explicit long-range electrostatics. PET-MAD's energies favour large dipoles more than r²SCAN's do, so it probably exaggerates differences between layers. The slab's free faces can set its gap. The melt's height is fixed by an assumed volume for each oxide, which the added thickness mostly repeats.", "note": "This is one small glass. Its step scatters from glass to glass by 0.6 to 1.2 V, depending on the layer, so only the mean of many is a prediction. A state's shares are as the DFT code divides it among the atoms, and another division would give other shares.", "zero_of_the_shifts": "The blank only adds HfO₂ to HfO₂, which should shift nothing, yet its vacuum step lies 0.26 ± 0.05 V from that of the stack with no layer, for an unknown cause. So the zero of these shifts is unsure by about that much, and those from the blank were mostly more negative than the measured ones. This layer's mean shift is negative from the blank and positive from the stack with no layer, so the calculation doesn't show which way it moves a threshold.", "threshold_shift_of_all_cells_V": {"mean": -0.013, "standard_error": 0.083, "cells": 125, "mean_from_the_stack_with_no_layer": 0.26}, "r2SCAN": {"vacuum_step_hafnia_less_silica_eV": -1.119, "slab_gap_eV": 3.777, "highest_filled_state_shares": {"O": 0.95, "Si": 0.0, "Hf": 0.05, "Ge": 0.0, "Be": 0.0}, "lowest_empty_state_shares": {"O": 0.58, "Si": 0.02, "Hf": 0.25, "Ge": 0.14, "Be": 0.01}, "threshold_shift_V": -0.171, "largest_force_left_eV_per_angstrom": 0.089, "dopants": {"Be": {"effective_coordination_number": 2.89, "oxygen_bond_angstrom": 1.558, "share_of_its_oxygens_on_Si": 0.5, "share_of_its_oxygens_on_Hf": 0.33}, "Ge": {"effective_coordination_number": 3.97, "oxygen_bond_angstrom": 1.764, "share_of_its_oxygens_on_Si": 0.35, "share_of_its_oxygens_on_Hf": 0.57}}, "Si_O_Si_bridges": 40, "oxygens_on_one_Si": 16, "O_O_bonds": 0}, "structure_from_the_learned_potentials": {"cell_angstrom": [10.5, 10.5, 29.0], "elements": "O Si O Si O O O Si Si Si Si O O O O O O O Si O O O O O O O O Si Si O O O Si Si Si Si O O O O O Si O Si Si O O Si O O O Si Si Si O O Si O O O O O O O O O O Si Si O O Si O O O Hf Hf O O O O Hf Hf O O Hf O O O Hf Hf O Hf O O O O O O Hf Hf Hf O Hf Hf O O O O O O O O O Hf Hf Hf O O O O Hf Hf O O O Hf O O Hf O Hf Hf O Hf O O O O Hf O O O O Ge O O O O O O O Ge O O Ge O Be Ge Ge O O Ge O Be O", "tags": "0001110010001000011100110010001011000011000011100001111111001111101111101221112211222212211111211122221112111111111222212222221111212121221222221111111111111111111111", "positions_angstrom": [[5.39, 8.342, 5.94], [2.246, 3.444, 6.024], [2.34, 6.485, 8.008], [4.261, 9.399, 11.587], [9.173, 5.142, 10.88], [9.029, 10.487, 13.325], [1.194, 2.421, 5.306], [0.856, 8.887, 6.522], [7.709, 4.808, 10.191], [4.861, 2.137, 6.638], [2.404, 6.354, 6.379], [0.125, 1.775, 7.631], [9.956, 8.894, 10.234], [1.341, 10.381, 6.085], [5.27, 7.155, 8.255], [6.27, 3.005, 6.65], [5.158, 4.375, 8.499], [3.401, 3.861, 10.364], [2.08, 0.986, 11.089], [7.909, 8.987, 16.773], [3.773, 2.955, 5.731], [7.704, 4.504, 8.534], [5.062, 4.104, 15.136], [3.596, 6.48, 15.269], [3.962, 6.274, 6.01], [1.108, 8.76, 8.12], [2.005, 8.229, 10.41], [6.443, 4.4, 7.503], [5.823, 9.786, 6.554], [7.312, 9.922, 5.965], [8.365, 0.306, 10.673], [1.628, 7.661, 5.784], [6.64, 8.194, 16.209], [6.228, 2.507, 11.505], [0.986, 2.712, 8.611], [5.941, 8.342, 9.111], [6.418, 5.698, 6.511], [5.719, 9.681, 8.182], [3.375, 0.052, 10.856], [10.087, 8.969, 14.938], [4.353, 1.982, 8.189], [0.433, 1.247, 6.128], [5.031, 0.62, 6.08], [8.786, 10.09, 6.517], [0.719, 8.864, 11.258], [5.105, 8.59, 10.48], [3.646, 8.319, 12.733], [1.553, 7.498, 9.021], [9.752, 8.802, 6.254], [9.444, 0.815, 5.666], [1.853, 4.984, 5.689], [2.55, 3.82, 11.788], [0.172, 5.093, 10.321], [0.586, 0.854, 17.089], [0.986, 10.427, 11.664], [2.302, 2.238, 12.116], [8.48, 0.903, 12.174], [5.251, 2.115, 10.336], [0.121, 3.906, 9.258], [8.699, 10.322, 8.133], [7.529, 8.401, 9.475], [6.875, 5.893, 11.025], [5.339, 3.251, 12.65], [0.416, 6.481, 9.568], [1.618, 1.704, 9.711], [2.088, 3.343, 7.623], [1.222, 4.705, 11.479], [8.642, 9.602, 9.605], [4.466, 3.134, 9.335], [7.38, 3.346, 10.806], [9.265, 2.356, 12.327], [5.295, 6.881, 6.654], [6.139, 0.543, 20.099], [7.844, 0.481, 23.69], [7.516, 9.231, 21.876], [5.108, 5.481, 19.43], [5.203, 9.278, 19.436], [0.966, 3.77, 19.956], [10.284, 0.486, 23.639], [4.987, 9.237, 21.68], [7.363, 2.79, 14.813], [0.056, 4.795, 15.995], [1.153, 3.981, 22.165], [2.593, 3.98, 23.692], [5.034, 7.486, 23.638], [8.989, 5.731, 23.265], [2.168, 4.177, 15.929], [7.844, 3.981, 23.694], [2.266, 2.231, 21.877], [7.845, 3.714, 18.7], [6.969, 4.853, 15.821], [6.258, 3.805, 19.996], [4.604, 1.839, 19.643], [3.462, 8.464, 18.851], [2.594, 0.48, 23.691], [2.101, 0.249, 17.305], [5.895, 7.366, 19.942], [0.927, 0.685, 20.048], [7.516, 2.232, 21.878], [3.738, 5.73, 23.266], [3.739, 9.23, 23.265], [6.403, 3.982, 22.166], [9.404, 7.065, 18.206], [9.846, 8.44, 16.928], [10.421, 6.013, 19.474], [2.266, 9.231, 21.877], [3.562, 5.758, 18.068], [5.283, 0.208, 17.858], [8.903, 2.115, 19.165], [10.234, 6.532, 15.162], [0.532, 7.92, 12.554], [3.727, 3.88, 19.776], [3.487, 0.249, 19.816], [3.725, 2.41, 17.727], [3.945, 0.692, 16.606], [1.152, 0.481, 22.166], [8.99, 2.232, 23.267], [10.284, 3.986, 23.636], [10.238, 2.238, 21.681], [8.345, 7.363, 12.955], [7.844, 7.481, 23.691], [1.153, 7.481, 22.163], [8.989, 9.231, 23.266], [2.593, 7.48, 23.689], [10.237, 9.24, 21.68], [10.237, 5.74, 21.68], [3.363, 7.573, 16.946], [4.756, 1.38, 14.942], [0.705, 2.318, 17.866], [2.436, 3.947, 18.232], [2.266, 5.73, 21.877], [1.71, 9.427, 19.14], [6.403, 7.481, 22.165], [8.689, 4.278, 16.773], [6.402, 0.48, 22.165], [1.463, 8.142, 17.327], [7.516, 5.73, 21.879], [10.284, 7.486, 23.636], [0.826, 5.198, 17.86], [3.738, 2.23, 23.267], [4.988, 2.237, 21.683], [5.034, 3.985, 23.638], [5.034, 0.483, 23.637], [4.987, 5.74, 21.682], [3.405, 4.826, 14.828], [10.178, 3.664, 14.457], [6.927, 1.389, 12.448], [6.248, 4.803, 17.707], [10.352, 10.123, 17.953], [5.055, 10.24, 12.772], [10.475, 0.932, 15.63], [8.78, 4.939, 19.694], [4.568, 9.114, 14.061], [7.166, 6.716, 15.764], [5.417, 8.041, 17.296], [8.715, 3.418, 13.593], [7.777, 4.907, 13.55], [9.87, 10.476, 14.574], [0.039, 2.195, 19.737], [5.68, 2.6, 14.214], [6.108, 8.782, 14.791], [1.041, 7.649, 20.02], [9.795, 7.663, 13.773], [3.596, 9.336, 15.549], [7.688, 6.106, 12.377], [3.076, 4.523, 13.159]]}, "structure_after_r2SCAN": {"cell_angstrom": [10.5, 10.5, 29.0], "elements": "O Si O Si O O O Si Si Si Si O O O O O O O Si O O O O O O O O Si Si O O O Si Si Si Si O O O O O Si O Si Si O O Si O O O Si Si Si O O Si O O O O O O O O O O Si Si O O Si O O O Hf Hf O O O O Hf Hf O O Hf O O O Hf Hf O Hf O O O O O O Hf Hf Hf O Hf Hf O O O O O O O O O Hf Hf Hf O O O O Hf Hf O O O Hf O O Hf O Hf Hf O Hf O O O O Hf O O O O Ge O O O O O O O Ge O O Ge O Be Ge Ge O O Ge O Be O", "tags": "0001110010001000011100110010001011000011000011100001111111001111101111101221112211222212211111211122221112111111111222212222221111212121221222221111111111111111111111", "positions_angstrom": [[5.39, 8.342, 5.94], [2.246, 3.444, 6.024], [2.34, 6.485, 8.008], [4.228, 9.432, 11.512], [9.164, 5.123, 10.886], [8.989, 10.344, 13.244], [1.194, 2.421, 5.306], [0.856, 8.887, 6.522], [7.721, 4.707, 10.174], [4.861, 2.137, 6.638], [2.404, 6.354, 6.379], [0.125, 1.775, 7.631], [9.973, 8.903, 10.208], [1.341, 10.381, 6.085], [5.27, 7.155, 8.255], [6.27, 3.005, 6.65], [5.158, 4.375, 8.499], [3.34, 3.888, 10.285], [2.092, 1.003, 11.069], [7.876, 9.315, 16.678], [3.773, 2.955, 5.731], [7.704, 4.504, 8.534], [5.23, 4.391, 14.998], [3.617, 6.678, 15.088], [3.962, 6.274, 6.01], [1.108, 8.76, 8.12], [2.027, 8.25, 10.382], [6.443, 4.4, 7.503], [5.823, 9.786, 6.554], [7.312, 9.922, 5.965], [8.326, 0.268, 10.638], [1.628, 7.661, 5.784], [6.72, 8.384, 16.063], [6.288, 2.493, 11.461], [0.986, 2.712, 8.611], [5.941, 8.342, 9.111], [6.418, 5.698, 6.511], [5.719, 9.681, 8.182], [3.352, 0.054, 10.734], [9.978, 8.701, 14.884], [4.353, 1.982, 8.189], [0.433, 1.247, 6.128], [5.031, 0.62, 6.08], [8.786, 10.09, 6.517], [0.739, 8.888, 11.225], [5.119, 8.6, 10.469], [3.657, 8.339, 12.658], [1.553, 7.498, 9.021], [9.752, 8.802, 6.254], [9.444, 0.815, 5.666], [1.853, 4.984, 5.689], [2.569, 3.836, 11.743], [0.173, 5.081, 10.333], [0.609, 0.963, 16.963], [1.01, 10.443, 11.658], [2.356, 2.249, 12.093], [8.448, 0.828, 12.147], [5.187, 2.155, 10.384], [0.121, 3.906, 9.258], [8.699, 10.322, 8.133], [7.534, 8.367, 9.453], [6.85, 5.725, 11.038], [5.565, 3.423, 12.576], [0.431, 6.475, 9.598], [1.604, 1.713, 9.707], [2.088, 3.343, 7.623], [1.195, 4.677, 11.512], [8.638, 9.576, 9.587], [4.449, 3.144, 9.325], [7.475, 3.187, 10.661], [9.266, 2.257, 12.322], [5.295, 6.881, 6.654], [6.322, 0.741, 19.832], [8.066, 0.689, 23.446], [7.738, 9.439, 21.632], [5.31, 5.702, 19.197], [5.367, 9.473, 19.186], [1.192, 3.922, 19.699], [10.506, 0.694, 23.395], [5.209, 9.445, 21.436], [7.4, 2.791, 14.834], [0.275, 4.656, 15.836], [1.375, 4.189, 21.921], [2.815, 4.188, 23.448], [5.256, 7.694, 23.394], [9.211, 5.939, 23.021], [2.394, 4.248, 15.777], [8.066, 4.189, 23.45], [2.488, 2.439, 21.634], [8.02, 3.863, 18.484], [7.181, 5.098, 15.65], [6.468, 4.041, 19.784], [4.767, 2.022, 19.438], [3.586, 8.676, 18.645], [2.816, 0.688, 23.447], [2.146, 0.429, 17.155], [6.098, 7.58, 19.712], [1.18, 0.964, 19.822], [7.738, 2.44, 21.634], [3.96, 5.938, 23.022], [3.961, 9.438, 23.021], [6.625, 4.19, 21.923], [9.43, 7.356, 18.126], [9.81, 8.792, 16.917], [10.562, 6.243, 19.221], [2.488, 9.439, 21.633], [3.706, 5.968, 17.876], [5.368, 0.357, 17.588], [9.053, 2.259, 18.986], [10.511, 6.149, 14.668], [0.597, 7.943, 12.508], [3.948, 4.105, 19.572], [3.675, 0.435, 19.628], [3.819, 2.571, 17.585], [3.972, 0.876, 16.431], [1.374, 0.689, 21.922], [9.212, 2.44, 23.023], [10.506, 4.194, 23.392], [10.46, 2.446, 21.437], [8.42, 7.262, 12.783], [8.066, 7.689, 23.447], [1.376, 7.689, 21.919], [9.211, 9.439, 23.022], [2.815, 7.688, 23.446], [10.46, 9.448, 21.436], [10.459, 5.948, 21.436], [3.375, 7.768, 16.791], [4.646, 1.678, 14.772], [0.703, 2.521, 17.502], [2.643, 4.183, 18.059], [2.488, 5.938, 21.633], [1.844, 9.626, 19.007], [6.625, 7.689, 21.922], [8.833, 4.448, 16.604], [6.625, 0.688, 21.921], [1.486, 8.37, 17.19], [7.738, 5.938, 21.635], [10.507, 7.694, 23.392], [0.978, 5.415, 17.633], [3.961, 2.438, 23.023], [5.21, 2.445, 21.439], [5.256, 4.193, 23.394], [5.256, 0.691, 23.394], [5.209, 5.948, 21.438], [3.543, 5.016, 14.673], [10.272, 3.264, 14.562], [6.914, 1.346, 12.417], [6.414, 5.014, 17.509], [10.424, 10.357, 18.018], [4.961, 10.337, 12.684], [10.405, 0.601, 15.586], [9.04, 5.016, 19.474], [4.575, 9.168, 13.956], [7.445, 6.967, 15.669], [5.487, 8.153, 17.109], [8.813, 3.26, 13.67], [8.02, 4.84, 13.529], [9.818, 10.22, 14.471], [0.193, 2.403, 19.522], [5.747, 2.817, 14.175], [6.145, 8.857, 14.619], [1.245, 7.808, 19.816], [9.867, 7.446, 13.642], [3.632, 9.491, 15.425], [7.852, 5.956, 12.254], [3.212, 4.576, 13.035]]}, "run_times": ["melt and quench of 2 cells with the learned potential PET-MAD, 64 runs (166 atoms): 2,776 to 7,722 s each on 4 vCPUs (AMD EPYC, Intel Xeon).", "r²SCAN relaxation, 128 runs (166 atoms): 108 to 814 s each on 16 vCPUs (AMD EPYC, Intel Xeon).", "HSE06 single point, 4 runs (166 atoms): 473 to 689 s each on 16 vCPUs (AMD EPYC)."]}